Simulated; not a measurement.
{"formula": "TlPbIrO4", "space_group": "Imma", "property": "orbital make-up of the electronic states", "method": {"name": "r²SCAN, with Löwdin's projections of the states", "program": "our DFT code", "known_error": "In our tests on 61 crystals, our DFT code and VASP agreed within 0.05 eV on a centre and 1 point on a share nine times in ten, but another choice of orbitals often changes a share by 10 to 60% of itself, and typically moves a centre by 0.1 eV, or by 0.3 for an early metal's d and 0.7 for a metal's p."}, "notes": ["Our DFT code projects the states on free atoms' orbitals, made orthogonal by Löwdin's method, and our own script averages over energy, so counts and shares are approximate.", "A shell's centre is the mean energy of the middle 80% of its filled states, over all its element's atoms, and its marks are the means around their 10% and 90% points. Its count includes its share of the bonds, so a formally empty shell has one too.", "What a shell has below the lowest energy that is counted, as in the 2s bands of N, O and F, is left out, so its count can be short.", "Energies are from the Fermi level, and states are counted down to −12 eV, or −17 for Tl 6s and Pb 6s. A shell may have gaps between its marks, so its centre is a mean and needn't be a level. Weight in a distant band can pull a mark far out, and the centre too.", "Densities of states are of both spins, and are converged to about 5%, except beside narrow peaks and in dips. Those at the Fermi level are averaged over about 0.1 eV, so beside a steep edge they take in its tail.", "The rest of the states lies in shells that aren't named, such as most elements' outer s, or in no orbital, as between the atoms. Most metals' empty p shells aren't projected on, so their neighbours' counts and shares take in part of that weight.", "These states are calculated without spin–orbit coupling, which would split Ir 5d, Pb 6p and Tl 6p."], "caution": "The crystal's structure or ground state is in some doubt; see the notes after the results.", "structure": {"cell": {"a": 6.35, "b": 7.53, "c": 9.365}, "sites": [["Tl", "4e", 0, 0.25, 0.644], ["Pb", "4a", 0, 0, 0], ["Ir", "4c", 0.25, 0.25, 0.25], ["O", "8h", 0, 0.0856, 0.2465], ["O", "8i", 0.2357, 0.25, 0.0398]], "relaxed_in": "r²SCAN", "starting_structure": "a calculated one from the Alexandria database"}, "values": {"filled_shells": {"Tl 6s": {"electrons_per_atom": 1.7, "centre_eV": -4.23, "lower_mark_eV": -7.2, "upper_mark_eV": -1.2}, "Tl 6p": {"electrons_per_atom": 0.7, "centre_eV": -3.88, "lower_mark_eV": -7.5, "upper_mark_eV": -0.9}, "Pb 6s": {"electrons_per_atom": 1.6, "centre_eV": -6.92, "lower_mark_eV": -8.8, "upper_mark_eV": -1.7}, "Pb 6p": {"electrons_per_atom": 0.9, "centre_eV": -4.49, "lower_mark_eV": -6.9, "upper_mark_eV": -1.3}, "Ir 5d": {"electrons_per_atom": 6.7, "centre_eV": -3.41, "lower_mark_eV": -7.1, "upper_mark_eV": -0.4}, "O 2p": {"electrons_per_atom": 4.8, "centre_eV": -4.21, "lower_mark_eV": -7.1, "upper_mark_eV": -1.5}}, "states_at_the_fermi_level_per_eV_per_atom": 0.11, "mean_states_per_eV_per_atom_in_ranges_from_the_fermi_level": {"−1.5 to 0 eV": 0.48, "−0.3 to 0 eV": 0.3, "0 to 0.3 eV": 0.094, "0 to 1.5 eV": 0.19}, "shares_at_the_fermi_level_percent": {"Ir 5d": 46, "O 2p": 38, "Tl 6s": 4, "Pb 6p": 4, "Tl 6p": 4, "Pb 6s": 2, "the rest": 2}, "states_at_the_fermi_level_per_eV_per_atom_of_its_element": {"Tl 6s": 0.033, "Tl 6p": 0.028, "Pb 6s": 0.015, "Pb 6p": 0.03, "Ir 5d": 0.35, "O 2p": 0.073}}, "ground_state": {"method": "r²SCAN", "program": "our DFT code", "energy_above_hull_meV_per_atom": 90, "magnetic_order": "none"}, "notes_on_the_results": {"notes": ["Within 1.5 eV of the Fermi level the density of states, per eV and atom and averaged over about 0.1 eV, is highest (0.80) at −0.35 eV. It stays above half of that from −0.78 to −0.23 eV. Unaveraged, it is under 0.002, as in a gap or a very light band, from about +1.02 to +1.37 eV.", "The remaining notes are on the crystal's structure and ground state.", "The ground state's bands, in r²SCAN, touch or overlap only slightly, and that functional can close a real gap."]}, "run_times": {"this_property": ["Our DFT code, r²SCAN single point with density of states (14 atoms, 7×7×7 k-mesh, 13×13×13 k-mesh for the density of states): 54 s on 16 vCPUs (Intel Xeon)."]}}